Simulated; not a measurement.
{"formula": "LaYRhCu", "space_group": "Amm2", "property": "optical response and colour of a metal", "method": {"name": "r²SCAN", "program": "dft", "known_error": "In our tests on 21 metals, its reflectance near 633 nm missed the measured one by 4 percentage points in the median, but by 19 to 28 in copper, TiN and AuAl₂, and in an earlier test by 38 in VN."}, "notes": ["The spectrum is that of independent particles, without local fields or spin–orbit coupling. The free electrons' damping isn't calculated, but taken as 0.1 eV. The transitions between bands are smeared by 0.1 eV, and their lifetimes, which would smooth peaks and dips, are left out.", "A reflectance is a flat surface's at normal incidence, and the colour is that of its mirror reflection in daylight. They and ε are means over polarisations. The film is free-standing and has that mean ε, and the sunlight is AM1.5G. The sphere is far smaller than the wavelength, and a value for a range is a mean over photon energy.", "r²SCAN puts the filled d bands of Cu too high, so any transitions from them begin too low, in a true metal by some tenths of an eV. r²SCAN misplaces the f levels of La, so the transitions from or to them are unreliable.", "The lowest plasmon is taken as the first energy at which ε₁ rises through zero with an ε₂ under 2, or under 5 if that zero is sharp. The strongest peak of energy loss can lie far higher. Over 8 eV ε₁ often grazes zero, so the plasmon can be many eV wide, and another zero could have counted. Its energy hasn't been tested against measurement."], "values": {"unscreened_plasma_energy_of_free_electrons_eV": 3.8, "least_unscreened_plasma_energy_over_polarisations_eV": 3.02, "polarisation_of_plasmon_and_onset": "along a", "lowest_plasmon_eV": 11.68, "interband_onset_eV": null, "reflectance_percent": {"450 nm": 50, "550 nm": 49, "633 nm": 55, "650 nm": 55}, "permittivity_at_633_nm": {"ε1": -2.0, "ε2": 18}, "interband_ε2": {"0.5 eV": 61, "0.75 eV": 49, "1 eV": 30, "1.25 eV": 21, "1.5 eV": 19, "2 eV": 18, "3 eV": 14, "5 eV": 6.5}, "plasmonic_quality_−ε1/ε2_at_633_nm": 0.11, "colour_CIELAB": {"L*": 76, "a*": 4, "b*": 1, "C*": 4}, "sunlight_absorbed_by_an_opaque_piece_percent": 43, "daylight_through_a_10_nm_film_percent": 28, "width_of_hyperbolic_range_eV": 0.0, "absorption_of_a_small_sphere_in_water_um2_per_um3": {"400 to 700 nm": 16, "700 to 1350 nm": 6.3}, "mean_interband_ε2_from_800_to_2500_nm": 34}, "structure": {"cell": {"a": 4.328, "b": 3.919, "c": 10.768}, "sites": [["La", "2a", 0, 0, 0], ["Y", "2b", 0.5, 0, 0.2727], ["Rh", "2b", 0.5, 0, 0.5596], ["Cu", "2a", 0, 0, 0.7133]], "relaxed_in": "r²SCAN", "starting_structure": "a calculated one from the Alexandria database"}, "ground_state": {"method": "r²SCAN", "program": "dft", "energy_above_hull_meV_per_atom": 28, "magnetic_order": "none"}, "notes_on_the_results": {"notes": ["The free electrons' plasma energy is 3.80 eV (4.2 along a, 4.1 along b and 3.0 along c). The plasmon is given for light polarised along a, where the crystal conducts best. That polarisation's ε₁ first rises through zero at 2.50 eV, but with an ε₂ of 14 that is too damped to count as a plasmon. The lowest zero that is sharp, or has little loss, is the plasmon at 11.68 eV.", "For light polarised along a, the ε₂ of the transitions between bands is already over 1 at 0.3 eV, the lowest energy that is looked at, so no onset is given. A clear window, in which it stays under 1 just above the plasmon, is looked for only where the plasmon lies under 5 eV.", "At 633 nm, by axis, ε is −4.2 + 20i along a, −3.9 + 17i along b and 2.1 + 18i along c. Depending on the polarisation, it reflects 58% along a, 56% along b and 50% along c, a contrast of 8 points.", "The absorption of a small sphere of it in water has no strong, clear peak between 0.5 and 5 eV, but rises to 81 μm² per μm³ by 5 eV. The sphere's plasmon needs ε₁ near −3.5 and a small ε₂.", "From 1.47 eV to 2.52 eV, ε₁ is negative for one polarisation and positive for another, and that is the widest of several such stretches. But to count as hyperbolic it has to be larger in size than ε₂ in both, and no such range is 0.05 eV wide. Within that stretch it comes nearest at 1.85 eV, where ε is −3.6 + 21i along a, −3.1 + 21i along b and 3.2 + 19i along c."]}, "run_times": {"this_property": ["r²SCAN single point with independent-particle optics (4 atoms, 672 k-points, 336-point k-mesh for the optics, 80 bands, k·p interpolation between the k-points): 58 s on 4 vCPUs (AMD EPYC)."]}}